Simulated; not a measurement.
{"formula": "GaAs", "crystal": "GaAs", "space_group": "F-43m", "property": "how much a point defect lowers the lattice thermal conductivity", "of": {"defect": "Ta on Ga's site", "site": "4a (0, 0, 0)", "charge": 0, "unpaired_electrons": 2, "guest's_distance_from_that_site_in_r²SCAN_Å": 0.0, "masses_amu": {"Ta": 180.9, "Ga": 69.7}, "1e20_per_cm3_as_percent_of_the_atoms": 0.23}, "series": ["Defects on Ga's site in GaAs, at a charge of 0, as scatterers of heat", "Ta on Ga's site in GaAs, at each charge, as a scatterer of heat", "Ta on Ga's site in different crystals, at a charge of 0, as a scatterer of heat"], "method": {"programs": "VASP 6.6.1 for the forces, phono3py 4.13 for three-phonon scattering and the Boltzmann equation, FourPhonon 1.3 for four-phonon scattering, and our own scripts for the sum over the three lowest branches, isotope scattering (by Tamura's formula), relaxations, force constants and T-matrix", "steps": ["The defect's spin and starting structure were taken from a separate search of ours in VASP, among several structures. By that search's energies in r²SCAN, set against HSE06's band edges, this is its stable charge for Fermi levels from 0.54 to 1.36 eV above the valence-band top, in a gap of 1.36 eV.", "It was relaxed in r²SCAN in supercells of 64 and 216 sites, and from r²SCAN's structure in HSE06 and in PBEsol in 64, each at that method's own lattice constants, with its spin held. Since one k-point can distort a defect in the small supercell, r²SCAN relaxed it there with 4 symmetric ones, and the force that one alone then leaves was taken out of the other two methods' relaxations. Its distances and stretching constants are given for the large supercell in r²SCAN, and for the small one in the other two. ", "In each of those, force constants were calculated for the guest and its first neighbours, and for any far-moved or spin-bearing atoms and their neighbours, by moves of ±0.02 Å, with symmetry used for equivalent atoms. In r²SCAN's small supercell that was done for the nearest 17 atoms, out to about the second neighbours, and every method takes the outer ones' part from there. HSE06 and PBEsol take the change from the small supercell to the large one from r²SCAN. Further out, to about 11 Å, the change in the force constants comes from the defect's strain and the pure crystal's third-order constants.", "Each phonon's rate of scattering is the T-matrix's, which holds to all orders for one defect in an endless crystal (after Mingo and others, 2010). It's averaged over the defect's orientations, multiplied by the concentration, and added to the phonon's other rates. A rate that is given for a frequency is a weighted mean over the phonons within about 12% of it, each scaled to it as the fourth power (or within about 20% and as the square, for the pure crystal's). So near a sharp resonance it can be far from the rate at that very frequency. Mass and bonds interfere, so their separate parts don't add up to the whole. A resonance here is a frequency at which one scattering channel's phase shift rises through an odd multiple of π/2, where that channel scatters as strongly as it can. It may be sharp or very broad, and is counted only if the shift goes on by at least 0.1π before it falls back. The shifts are found with the crystal's spectrum smoothed over about 0.2% of its highest frequency, so a resonance that needs a sharper feature of that spectrum, such as a flat band's edge, isn't counted. In 200 tests on coarser grids of frequencies and wavevectors, 96% gave the same result within 3%. In the others the lowest resonance moved by up to 60%, or was found on only one grid.", "The pure crystal was relaxed in each method, at 0 K and with no thermal expansion. HSE06's was relaxed in r²SCAN with the hybrid's change in the forces and stress added, as found in a supercell of 64 atoms.", "Its harmonic force constants come from moving each atom by ±0.02 Å, in r²SCAN in a supercell of 216 atoms. HSE06's and PBEsol's are those, plus the method's own difference from r²SCAN in 64 atoms. Each supercell has one k-point, away from Γ, and a cutoff of 420 eV. The host's Ga has its d shell in the PAW core. The dipoles' long-range part has VASP's Born charges in PBEsol, and the electronic permittivity in r²SCAN from our DFT code. It's multiplied by 1.01 in HSE06 and 0.88 in PBEsol, as fitted to their distant force constants.", "Its third- and fourth-order constants were fitted to the forces in small, randomly shaken supercells, in r²SCAN and in PBEsol. HSE06 has no fit of its own. It takes r²SCAN's, with the third order multiplied by 1.03, the ratio of the two methods' cubic forces in one shaken supercell.", "The conductivity is the lattice's alone, with three-phonon, four-phonon and natural isotope scattering, and is a mean over directions unless one is named. Relaxation times were summed over a mesh of 29,791 wavevectors, except in the three lowest branches, which our own script summed over 6,000 distinct ones that crowd towards Γ. There the three- and four-phonon rates are interpolated, with the three-phonon ones near Γ calculated on meshes two and four times as fine. For longer waves than were calculated, both are taken to fall as the square of the frequency. What the full solution of the Boltzmann equation adds to the relaxation times' result was taken from a mesh of 9,261 wavevectors, and the tunnelling between branches was added."], "known_error": "This method missed our pass mark against measurements at 300 K. For 11 impurities that give few free carriers, r²SCAN's added thermal resistivity is typically off by a factor of 1.6, either way, where the mark was 1.5. The worst three are off by 2.5 to 3, and the conductivity itself typically by 22%. Of 21 pairs of their samples that differ clearly, 15 are in the right order. A twelfth impurity gave no result. The change in the force constants is cut off beyond the nearest atoms, in every method alike. Against r²SCAN's own forces for a frozen sound wave, on ten dopants, that put the bonds' part of the scattering off by about 10% in the middle of the acoustic band, and by a typical factor of 1.5 (2.7 at worst) at the lowest frequencies tested, either way. Against published calculations of 12 defects, r²SCAN's added resistivity is within 40% for nine. For three shallow dopants it's about two to four times smaller than theirs, which we haven't explained."}, "results": {"r²SCAN": {"mean_conductivity_at_300_K_W_per_m_K": {"pure": 43.2, "1e17 per cm³": 43.1, "1e18 per cm³": 42.7, "1e19 per cm³": 39.4, "1e20 per cm³": 26.8, "1e21 per cm³": 11.7}, "defects_per_cm3_that_lower_it_by": {"a tenth": 1.2e+19, "half": 2e+20}, "with_1e20_defects_per_cm3": {"fall_at_300_K_percent": 38, "added_thermal_resistivity_at_300_K_m_K_per_kW": 14, "conductivity_at_300_K_with_part_of_the_scattering_W_per_m_K": {"the change of mass alone": 27.8, "the change of the bonds alone": 34.0}, "other_conductivities_W_per_m_K": {"at 200 K": {"pure": 70.5, "with_defects": 37.5}, "at 400 K": {"pure": 30.7, "with_defects": 21.0}, "at 600 K": {"pure": 19.0, "with_defects": 14.5}, "with boundaries that limit free paths to 20 nm, at 300 K": {"pure": 7.19, "with_defects": 5.86}, "with boundaries that limit free paths to 100 nm, at 300 K": {"pure": 16.6, "with_defects": 11.4}, "with boundaries that limit free paths to 1000 nm, at 300 K": {"pure": 31.2, "with_defects": 18.7}}, "below_which_half_of_the_heat_is_carried_by_relaxation_times_at_300_K": {"frequency_THz": {"pure": 1.8}, "free_path_nm": {"pure": 190}}, "mean_scattering_rates_of_phonons_at_300_K_per_ns": {"0.5 THz": {"by_the_defects": 0.053, "by_their_mass_alone": 0.031, "by_their_bonds_alone": 0.024, "in_the_pure_crystal": 2.2}, "1 THz": {"by_the_defects": 1.1, "by_their_mass_alone": 0.8, "by_their_bonds_alone": 0.46, "in_the_pure_crystal": 4.8}, "1.5 THz": {"by_the_defects": 13, "by_their_mass_alone": 15, "by_their_bonds_alone": 3.6, "in_the_pure_crystal": 9.0}, "2 THz": {"by_the_defects": 76, "by_their_mass_alone": 60, "by_their_bonds_alone": 23, "in_the_pure_crystal": 30}, "3 THz": {"by_the_defects": 34, "by_their_mass_alone": 22, "by_their_bonds_alone": 17, "in_the_pure_crystal": 49}, "4 THz": {"by_the_defects": 9.5, "by_their_mass_alone": 7.7, "by_their_bonds_alone": 2.7, "in_the_pure_crystal": 85}}}, "lowest_resonance": "none up to 4.7 THz, below which over 90% of the pure crystal's heat is carried", "the_guest's_neighbours": [{"to": "4 As", "distance_Å": 2.52, "stretching_constant_eV_per_Å2": 9.2}], "Ga's_neighbours_in_the_pure_crystal": [{"to": "4 As", "distance_Å": 2.46, "stretching_constant_eV_per_Å2": 5.9}], "principal_stiffnesses_against_moving_that_atom_alone_eV_per_Å2": {"Ta": [15.7, 15.7, 15.7], "Ga in the pure crystal": [9.6, 9.6, 9.6]}}, "HSE06": {"mean_conductivity_at_300_K_W_per_m_K": {"pure": 46.9, "1e17 per cm³": 46.8, "1e18 per cm³": 46.2, "1e19 per cm³": 41.8, "1e20 per cm³": 27.8, "1e21 per cm³": 12.1}, "defects_per_cm3_that_lower_it_by": {"a tenth": 8.8e+18, "half": 1.8e+20}, "with_1e20_defects_per_cm3": {"fall_at_300_K_percent": 41, "added_thermal_resistivity_at_300_K_m_K_per_kW": 15, "conductivity_at_300_K_with_part_of_the_scattering_W_per_m_K": {"the change of mass alone": 29.7, "the change of the bonds alone": 35.7}, "other_conductivities_W_per_m_K": {"at 200 K": {"pure": 76.5, "with_defects": 38.8}, "at 400 K": {"pure": 33.4, "with_defects": 21.8}, "at 600 K": {"pure": 20.8, "with_defects": 15.2}, "with boundaries that limit free paths to 20 nm, at 300 K": {"pure": 7.42, "with_defects": 5.93}, "with boundaries that limit free paths to 100 nm, at 300 K": {"pure": 17.3, "with_defects": 11.5}, "with boundaries that limit free paths to 1000 nm, at 300 K": {"pure": 33.3, "with_defects": 19.0}}, "below_which_half_of_the_heat_is_carried_by_relaxation_times_at_300_K": {"frequency_THz": {"pure": 1.8}, "free_path_nm": {"pure": 220}}, "mean_scattering_rates_of_phonons_at_300_K_per_ns": {"0.5 THz": {"by_the_defects": 0.053, "by_their_mass_alone": 0.029, "by_their_bonds_alone": 0.025, "in_the_pure_crystal": 1.9}, "1 THz": {"by_the_defects": 1.2, "by_their_mass_alone": 0.74, "by_their_bonds_alone": 0.49, "in_the_pure_crystal": 4.4}, "1.5 THz": {"by_the_defects": 17, "by_their_mass_alone": 12, "by_their_bonds_alone": 3.7, "in_the_pure_crystal": 7.9}, "2 THz": {"by_the_defects": 93, "by_their_mass_alone": 64, "by_their_bonds_alone": 29, "in_the_pure_crystal": 27}, "3 THz": {"by_the_defects": 37, "by_their_mass_alone": 23, "by_their_bonds_alone": 21, "in_the_pure_crystal": 50}, "4 THz": {"by_the_defects": 8.3, "by_their_mass_alone": 6.7, "by_their_bonds_alone": 2.5, "in_the_pure_crystal": 70}}}, "lowest_resonance": "none up to 4.8 THz, below which over 90% of the pure crystal's heat is carried", "the_guest's_neighbours": [{"to": "4 As", "distance_Å": 2.52, "stretching_constant_eV_per_Å2": 9.4}], "Ga's_neighbours_in_the_pure_crystal": [{"to": "4 As", "distance_Å": 2.45, "stretching_constant_eV_per_Å2": 6.1}], "principal_stiffnesses_against_moving_that_atom_alone_eV_per_Å2": {"Ta": [15.6, 15.6, 15.6], "Ga in the pure crystal": [10.0, 10.0, 10.0]}}, "PBEsol": {"mean_conductivity_at_300_K_W_per_m_K": {"pure": 36.9, "1e17 per cm³": 36.9, "1e18 per cm³": 36.4, "1e19 per cm³": 32.8, "1e20 per cm³": 22.3, "1e21 per cm³": 10.3}, "defects_per_cm3_that_lower_it_by": {"a tenth": 8.7e+18, "half": 1.9e+20}, "with_1e20_defects_per_cm3": {"fall_at_300_K_percent": 40, "added_thermal_resistivity_at_300_K_m_K_per_kW": 18, "conductivity_at_300_K_with_part_of_the_scattering_W_per_m_K": {"the change of mass alone": 24.3, "the change of the bonds alone": 27.3}, "other_conductivities_W_per_m_K": {"at 200 K": {"pure": 61.0, "with_defects": 31.6}, "at 400 K": {"pure": 26.2, "with_defects": 17.3}, "at 600 K": {"pure": 16.1, "with_defects": 11.9}, "with boundaries that limit free paths to 20 nm, at 300 K": {"pure": 6.14, "with_defects": 4.88}, "with boundaries that limit free paths to 100 nm, at 300 K": {"pure": 13.6, "with_defects": 9.03}, "with boundaries that limit free paths to 1000 nm, at 300 K": {"pure": 25.8, "with_defects": 14.8}}, "below_which_half_of_the_heat_is_carried_by_relaxation_times_at_300_K": {"frequency_THz": {"pure": 1.6}, "free_path_nm": {"pure": 250}}, "mean_scattering_rates_of_phonons_at_300_K_per_ns": {"0.5 THz": {"by_the_defects": 0.079, "by_their_mass_alone": 0.038, "by_their_bonds_alone": 0.042, "in_the_pure_crystal": 1.9}, "1 THz": {"by_the_defects": 2.0, "by_their_mass_alone": 1.2, "by_their_bonds_alone": 0.94, "in_the_pure_crystal": 5.0}, "1.5 THz": {"by_the_defects": 43, "by_their_mass_alone": 34, "by_their_bonds_alone": 11, "in_the_pure_crystal": 11}, "2 THz": {"by_the_defects": 83, "by_their_mass_alone": 39, "by_their_bonds_alone": 48, "in_the_pure_crystal": 44}, "3 THz": {"by_the_defects": 46, "by_their_mass_alone": 21, "by_their_bonds_alone": 33, "in_the_pure_crystal": 70}, "4 THz": {"by_the_defects": 16, "by_their_mass_alone": 12, "by_their_bonds_alone": 4.4, "in_the_pure_crystal": 130}}}, "lowest_resonance": "none up to 4.3 THz, below which over 90% of the pure crystal's heat is carried", "the_guest's_neighbours": [{"to": "4 As", "distance_Å": 2.5, "stretching_constant_eV_per_Å2": 9.5}], "Ga's_neighbours_in_the_pure_crystal": [{"to": "4 As", "distance_Å": 2.46, "stretching_constant_eV_per_Å2": 5.9}], "principal_stiffnesses_against_moving_that_atom_alone_eV_per_Å2": {"Ta": [15.8, 15.8, 15.8], "Ga in the pure crystal": [9.3, 9.3, 9.3]}}}, "agreement": "At 300 K, 1e20 of these defects per cm³ lower the mean conductivity by 38% in r²SCAN, 41% in HSE06 and 40% in PBEsol. So the methods roughly agree on the added resistivity, whose largest value is 1.26 times the smallest. Beside that of the Ga that it replaces, the guest's mean stiffness is 64% higher in r²SCAN, 56% higher in HSE06 and 69% higher in PBEsol. In r²SCAN and HSE06 the change of mass alone scatters more than that of the bonds; in PBEsol the changes of mass and of the bonds scatter about equally. None of them has a resonance in the range that was searched.", "structure": {"host": {"cell_in_Å": {"r²SCAN": {"a": 5.672}, "HSE06": {"a": 5.667}, "PBEsol": {"a": 5.683}}, "sites_in_r²SCAN": [["Ga", "4a", 0.0, 0.0, 0.0], ["As", "4c", 0.25, 0.25, 0.25]], "starting_structure": "a measured one from the Crystallography Open Database"}, "the_guest's_place_in_r²SCAN_as_fractions_of_the_cell": [0.0, 0.0, 0.0], "nearby_atoms_in_r²SCAN_in_Å_from_the_guest_with_x_along_a_and_y_in_the_plane_of_a_and_b": [["Ta", 0.0, 0.0, 0.0], ["As", 1.45, 1.45, 1.46], ["As", -1.45, -1.45, 1.45], ["As", -1.46, 1.45, -1.45], ["As", 1.45, -1.46, -1.45], ["Ga", 2.86, 2.86, 0.0], ["Ga", -2.86, 0.0, -2.86], ["Ga", 0.0, 2.86, -2.86], ["Ga", 2.86, 0.0, 2.86], ["Ga", 2.86, -2.86, 0.0], ["Ga", 0.0, -2.86, -2.86], ["Ga", 2.86, 0.0, -2.86], ["Ga", -2.86, 2.86, 0.0], ["Ga", 0.0, 2.86, 2.86], ["Ga", -2.86, -2.86, 0.0], ["Ga", 0.0, -2.86, 2.86], ["Ga", -2.86, 0.0, 2.86]]}, "notes": {"on all the methods": ["These values are for this defect alone, spread at random, with no clusters or precipitates. The higher concentrations may be far more than the crystal can dissolve.", "Scattering by the defect's spin, or by its hopping between equivalent distortions, is left out.", "Spin–orbit coupling is left out.", "In r²SCAN, the added resistivity at 1e20 per cm³ changes by 1% without the finest mesh of wavevectors, by relaxation times, and by 0.28% if the second neighbours' own force constants come from the strain alone.", "In the small supercell, one k-point leaves a force of up to 0.11 eV/Å in r²SCAN on the structure that was relaxed with several. So the defect feels its periodic images strongly there, and the other methods' differences from r²SCAN are less sure.", "The pure crystal's own force constants and scattering rates were calculated once beforehand, in 113 core-hours, which the runs below leave out."], "on PBEsol": ["Left free, it lost some of the symmetry of r²SCAN's structure in the small supercell, but gained under 1 meV by that. The single k-point lacks that symmetry too and is the likely cause, so it was relaxed again with the symmetry held, and that is the structure used."]}, "run_times": ["r²SCAN relaxation in VASP, 2 runs (64 to 216 atoms): 425 to 1,180 s each on 32 vCPUs (AMD EPYC).", "r²SCAN relaxation in VASP (64 atoms): 129 s on 16 vCPUs (AMD EPYC).", "r²SCAN force constants in VASP (64 atoms): 1,170 s on 16 vCPUs (AMD EPYC).", "the change in the force constants, and the supercell's stability, 4 runs: 1 to 3 s each on 4 vCPUs (AMD EPYC, Intel Xeon).", "r²SCAN force constants in VASP, 2 runs (216 atoms): 1,776 to 2,400 s each on 32 vCPUs (Intel Xeon).", "the T-matrix, and the Boltzmann equation in phono3py, 3 runs: 278 to 430 s each on 16 vCPUs (AMD EPYC).", "the scattering's phase shifts, for any resonances, 3 runs: 70 to 77 s each on 16 vCPUs (AMD EPYC, Intel Xeon).", "HSE06 relaxation in VASP (64 atoms): 671 s on 16 vCPUs (AMD EPYC).", "HSE06 single point, with the orbitals' phases, in VASP (64 atoms): 448 s on 16 vCPUs (AMD EPYC).", "HSE06 force constants in VASP, 2 runs (64 atoms): 1,460 to 2,030 s each on 16 vCPUs (AMD EPYC).", "PBEsol relaxation in VASP, 2 runs (64 atoms): 100 to 125 s each on 16 vCPUs (AMD EPYC, Intel Xeon).", "PBEsol force constants in VASP (64 atoms): 432 s on 16 vCPUs (AMD EPYC)."]}